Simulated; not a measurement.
{"formula": "In2Ir2O7", "space_group": "Fd-3m", "property": "magnetic ground state among collinear orders", "method": {"name": "r²SCAN", "program": "The DFT code, and the DFT code for spin–orbit coupling, in r²SCAN's locally collinear form", "known_error": "On oxides and halides that come out as metals without a U in our tests, it told rightly whether a magnet has a net moment or is an antiferromagnet in 25 of 44, and gave moments to 32 of 38 that have no magnetic order. Its competing phases and elements may have used one too. Put on one zero, their energies agreed within 0.13 meV per atom in nine of ten, but about one magnetic run in fifty ended in another state."}, "notes": ["The moments are spins alone, and a site's is that within a sphere whose radius is about 0.4 of its atom's shortest bond. That holds only a third to three quarters of a 4d or 5d ion's spin.", "A label such as O1 counts that element's sites, in the structure's order.", "The values with spin–orbit coupling rest on a further run, with no atom moved and the spins started along c. All the others leave it out.", "Without a U, r²SCAN can turn an insulating oxide or halide with moments into a metal.", "The magnetic orders were compared without spin–orbit coupling, which is strong on Ir, and can change which is lowest.", "r²SCAN can give a metal moments that are too large, or that the real one lacks, and can choose the wrong order."], "caution": "Some of these results are doubtful; see the notes after them.", "values": {"magnetic_order": "ferromagnetic", "kind_of_order_is_decided_in_this_method": true, "net_moment_μB_per_formula_unit": 2.0, "magnetisation_T": 0.19, "site_moments_μB": {"Ir": 0.47, "O1": 0.06, "O2": 0.08}, "spin_polarisation_at_fermi_level_percent": -100, "whole_band_gap_of_the_insulating_spin_eV": 2.12, "with_spin_orbit": {"sizes_of_spin_moments_μB": {"Ir": 0.38}, "net_spin_moment_μB_per_formula_unit": 1.57}, "without_it_on_the_same_k_points": {"sizes_of_spin_moments_μB": {"Ir": 0.48}, "net_spin_moment_μB_per_formula_unit": 2.0}, "list_of_orders": [{"order": "parallel spins", "energy_meV_per_magnetic_atom": 0}, {"order": "spins opposed in 1/4 of the Ir–Ir pairs at 3.54 Å and half at 6.13 Å", "energy_meV_per_magnetic_atom": 27}, {"order": "spins opposed in 1/3 of the Ir–Ir pairs at 3.54 Å and 2/3 at 6.13 Å", "energy_meV_per_magnetic_atom": 36}, {"order": "spins opposed in 2/3 of the Ir–Ir pairs at 3.54 Å and 1/3 at 6.13 Å", "energy_meV_per_magnetic_atom": 55}]}, "structure": {"origin_choice": 2, "cell": {"a": 10.007}, "sites": [["In", "16c", 0, 0, 0], ["Ir", "16d", 0.5, 0.5, 0.5], ["O", "8a", 0.125, 0.125, 0.125], ["O", "48f", 0.4117, 0.125, 0.125]], "relaxed_in": "r²SCAN", "starting_structure": "a calculated one from the Alexandria database"}, "ground_state": {"method": "r²SCAN", "program": "The DFT code, and the DFT code for spin–orbit coupling, in r²SCAN's locally collinear form", "energy_above_hull_meV_per_atom": 42}, "notes_on_the_results": {"notes": ["By their coarse meshes of k-points, the list's energies can be several meV off.", "The polarisation is averaged over about 0.1 eV, and is negative since it favours the minority spin.", "This is the lowest state found from 14 collinear starts. The list's distances and energies, per Ir, are from rougher runs with fewer k-points, on the structure relaxed from parallel spins. With the two compared states relaxed and with the full k-points, the best other state (spins opposed in none of the pairs at 3.54 Å and half at 6.13 Å) lies 21 meV per Ir higher. The list leaves out further states, from +68 up.", "The Ir ions lie on a symmetry axis and, by a rough count from the net moment, may have their d level partly filled. Uniform strains that split it led to no clearly lower state, but no run started from a Jahn–Teller distortion that alternates from ion to ion. So r²SCAN could have missed a gap that needs such a distortion, or an order of the orbitals or charges.", "It is a half-metal, with its gap in the majority spin.", "With spin–orbit coupling, Ir's spin density can point many ways within each atom, and r²SCAN has no unique form for that. The run with it takes the locally collinear form, which follows the spin's direction at each point. The gap and Ir's spin can depend strongly on that choice, and on the code. The projected form, which is the DFT code's default and takes only the spin along one axis, tends to give narrower gaps, and the multicollinear form wider ones. None is known to be the most accurate.", "The integral of the spin density's size, whatever its direction, is 1.81 μB per formula unit with the coupling and 2.05 without it."]}}